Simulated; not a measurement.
{"formula": "Ba2OsH6", "space_group": "Fm-3m", "property": "Seebeck coefficient against doping and temperature", "of": {"carriers": "electrons"}, "method": {"name": "Boltzmann equation at a constant relaxation time, on r²SCAN's bands with spin–orbit coupling", "program": "The DFT code and BoltzTraP2 26.3.1", "known_error": "In our only tests with gaps over 1 eV in r²SCAN, on three oxides and TiCoSb, whose gaps reach 2.2 eV, it fell short of all 14 measured coefficients, typically by a third."}, "notes": ["BoltzTraP2 interpolated the bands from 123 k-points that symmetry leaves distinct, and misses further points near the edges by about 1 meV.", "Each mass is that of one parabolic band with as many electrons and the same conductivity or Seebeck coefficient.", "While one sign of carrier conducts, the coefficient depends on how the relaxation time changes with energy, and not on its length. The second set of values has scattering in proportion to the density of states, which in doped crystals missed measurements by more, nearly always falling short, and sometimes had the wrong sign.", "Doping only moves the Fermi level in the static crystal's bands, which is crude at 10²¹ per cm³. Phonon drag and polarons are left out, and whether the crystal can be so doped or so heated isn't calculated.", "The remaining notes are on the crystal's structure and ground state.", "The gap in r²SCAN is typically 20 to 30% too narrow, by our tests.", "With spin–orbit coupling a gap in r²SCAN is usually too narrow, so it needn't be nearer the real one than the gap without."], "caution": "Some of these results are doubtful; see the notes after them.", "values": {"net_doping_per_cm3": [1e+18, 1e+19, 1e+20, 1e+21], "seebeck_coefficient_microvolt_per_K": {"300 K": [-712, -514, -315, -114], "600 K": [-759, -560, -362, -160], "900 K": [-785, -586, -388, -186]}, "seebeck_coefficient_with_scattering_by_density_of_states_microvolt_per_K": {"300 K": [-725, -526, -328, -128], "600 K": [-776, -577, -378, -177], "900 K": [-801, -602, -404, -201]}, "conductivity_over_relaxation_time_1e18_per_ohm_m_s": {"300 K": [0.023, 0.23, 2.3, 23], "600 K": [0.023, 0.23, 2.3, 23], "900 K": [0.023, 0.23, 2.3, 22]}, "fermi_level_above_the_conduction_band_bottom_eV": {"300 K": [-0.16, -0.1, -0.04, 0.04], "600 K": [-0.36, -0.24, -0.12, 0.03], "900 K": [-0.57, -0.39, -0.21, 0.0]}, "conductivity_mass_in_electron_masses": {"300 K": [1.2, 1.2, 1.2, 1.2], "600 K": [1.2, 1.2, 1.2, 1.2], "900 K": [1.2, 1.2, 1.2, 1.3]}, "seebeck_mass_in_electron_masses": {"300 K": [5.4, 5.4, 5.3, 4.2], "600 K": [3.9, 3.9, 3.9, 3.4], "900 K": [3.2, 3.2, 3.1, 2.8]}, "highest_power_factor_over_relaxation_time_1e10_W_per_m_K2_s": {"300 K": 35, "600 K": 59, "900 K": 77}, "doping_at_that_power_factor_per_cm3": {"300 K": 5e+20, "600 K": 8e+20, "900 K": 1e+21}, "seebeck_coefficient_at_that_power_factor_microvolt_per_K": {"300 K": -177, "600 K": -180, "900 K": -186}, "gap_of_these_bands_eV": 2.01}, "structure": {"cell": {"a": 8.056}, "sites": [["Ba", "8c", 0.25, 0.25, 0.25], ["Os", "4a", 0, 0, 0], ["H", "24e", 0.215, 0, 0]], "relaxed_in": "r²SCAN", "starting_structure": "a calculated one from the Materials Project"}, "ground_state": {"method": "r²SCAN", "program": "dft", "energy_above_hull_meV_per_atom": 0, "magnetic_order": "none"}, "notes_on_the_results": {"notes": ["The bands have a gap of 2.01 eV, against a gap of 2.25 eV without spin–orbit coupling.", "Within 0.3 eV of their bottom, the conduction bands have minima at X (one valley). Valleys with a barrier of under 15 meV between them count as one.", "The highest power factor is sought among the dopings of 10¹⁷ to 10²¹ per cm³ that give the coefficient the carriers' own sign, and leave the Fermi level within 0.5 eV of the gap. At 900 K it is still rising at one of those limits."]}, "run_times": {"this_property": ["r²SCAN+SOC single point with band energies (9 atoms, 4×4×4 k-mesh, bands at 20 k-points): 12 s on 4 vCPUs (Intel Xeon).", "r²SCAN+SOC single point with band energies, 2 runs (9 atoms, 4×4×4 k-mesh): 7 s (bands at 74 k-points) and 7 s (bands at 69 k-points) on 16 vCPUs (AMD EPYC).", "BoltzTraP2, band interpolation and Boltzmann transport (9 atoms, 6 bands, 123 irreducible k-points): 5 s on 4 vCPUs (AMD EPYC).", "BoltzTraP2, band interpolation and search for valleys (9 atoms, 6 bands, 123 irreducible k-points): 3 s on 4 vCPUs (AMD EPYC).", "Together these used 5.1 vCPU-minutes."]}}